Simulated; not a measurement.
{"formula": "Ba2Sn3Sb6", "space_group": "Pnma", "property": "electric field gradients and quadrupole couplings", "method": {"name": "r²SCAN+rVV10", "program": "dft", "known_error": "In our tests on 74 crystals, 83 quadrupole couplings of various elements lay typically 10% from the measured ones, and within 25% four times in five, though small ones can be far off."}, "notes": ["The gradients are for atoms at rest. Vzz is the tensor's principal value of largest size. A coupling is the size of eQVzz/h, for the isotope's tabulated quadrupole moment Q (Stone, IAEA, INDC(NDS)-0833, 2021). A site's number counts its element's sites in the structure's order.", "Spin–orbit coupling is left out, which can move the gradients at and beside Sn and Sb. In our tests it moved some heavy elements' by next to nothing, and Bi's in Bi₂Se₃ by over half."], "caution": "Some of these results are doubtful; see the notes after them.", "structure": {"cell": {"a": 13.459, "b": 4.434, "c": 24.806}, "sites": [["Ba", "4c", 0.0492, 0.25, 0.0794], ["Ba", "4c", 0.1305, 0.25, 0.3907], ["Sn", "4c", 0.0423, 0.25, 0.2504], ["Sn", "4c", 0.196, 0.25, 0.733], ["Sn", "4c", 0.3203, 0.25, 0.0973], ["Sb", "4c", 0.0662, 0.25, 0.6439], ["Sb", "4c", 0.1605, 0.25, 0.9214], ["Sb", "4c", 0.3032, 0.25, 0.4966], ["Sb", "4c", 0.348, 0.25, 0.3012], ["Sb", "4c", 0.3851, 0.25, 0.6849], ["Sb", "4c", 0.4301, 0.25, 0.9969]], "relaxed_in": "r²SCAN+rVV10", "starting_structure": "a measured one from the Crystallography Open Database"}, "values": {"sites": {"Ba1": {"Vzz_1e21_V_per_m2": 4.23, "asymmetry": 0.18, "isotope": "137Ba", "quadrupole_coupling_size_MHz": 24.2, "highest_NQR_line_MHz": 12.1}, "Ba2": {"Vzz_1e21_V_per_m2": -4.73, "asymmetry": 0.01, "isotope": "137Ba", "quadrupole_coupling_size_MHz": 27.0, "highest_NQR_line_MHz": 13.5}, "Sn1": {"Vzz_1e21_V_per_m2": -10.1, "asymmetry": 0.52}, "Sn2": {"Vzz_1e21_V_per_m2": -2.5, "asymmetry": 0.59}, "Sn3": {"Vzz_1e21_V_per_m2": -11.8, "asymmetry": 0.33}, "Sb1": {"Vzz_1e21_V_per_m2": -12.7, "asymmetry": 0.86, "Vzz_axis": "at 59° to its shortest bond (to Sn)", "isotope": "121Sb", "quadrupole_coupling_size_MHz": 167, "highest_NQR_line_MHz": 45.2}, "Sb2": {"Vzz_1e21_V_per_m2": -48.4, "asymmetry": 0.03, "Vzz_axis": "at 87° to its shortest bond (to Sb)", "isotope": "121Sb", "quadrupole_coupling_size_MHz": 636, "highest_NQR_line_MHz": 191}, "Sb3": {"Vzz_1e21_V_per_m2": -41.9, "asymmetry": 0.22, "Vzz_axis": "at 84° to its shortest bond (to Sb)", "isotope": "121Sb", "quadrupole_coupling_size_MHz": 550, "highest_NQR_line_MHz": 164}, "Sb4": {"Vzz_1e21_V_per_m2": -12.9, "asymmetry": 0.97, "Vzz_axis": "towards a neighbouring Sn", "isotope": "121Sb", "quadrupole_coupling_size_MHz": 169, "highest_NQR_line_MHz": 44.9}, "Sb5": {"Vzz_1e21_V_per_m2": 15.1, "asymmetry": 0.81, "Vzz_axis": "at 12° to its shortest bond (to Sn)", "isotope": "121Sb", "quadrupole_coupling_size_MHz": 198, "highest_NQR_line_MHz": 54.0}, "Sb6": {"Vzz_1e21_V_per_m2": -30.3, "asymmetry": 0.2, "Vzz_axis": "at 41° to its shortest bond (to Sn)", "isotope": "121Sb", "quadrupole_coupling_size_MHz": 398, "highest_NQR_line_MHz": 119}}}, "ground_state": {"method": "r²SCAN+rVV10", "program": "dft", "energy_above_hull_meV_per_atom": 0, "magnetic_order": "none"}, "notes_on_the_results": {"notes": ["By Löwdin's projections, Sb2's p orbital along the axis of Vzz holds 1.47 electrons, and the two across it 0.97 each on average; Sb3's p orbital along the axis of Vzz holds 1.43 electrons, and the two across it 1.00 each on average; Sb6's p orbital along the axis of Vzz holds 1.28 electrons, and the two across it 0.99 each on average. These counts move charge from anions to cations, so they compare only between sites with like neighbours, and to about 0.03 electron. In our tests such counts followed large changes of a gradient, but not always those of about 10%.", "Where the asymmetry is near 1, Vzz's sign and axis say little.", "The remaining notes are on the crystal's structure and ground state.", "The ground state's band edges weren't searched for again with spin–orbit coupling, so its gap with that may be too wide.", "In r²SCAN+rVV10, a gap as narrow as this crystal's is often half the real one, or less."]}, "run_times": {"this_property": ["r²SCAN+rVV10 single point with electric field gradients (44 atoms, 24 k-points): 67 s on 16 vCPUs (AMD EPYC).", "r²SCAN+rVV10 single point (44 atoms, 24 k-points): 85 s on 16 vCPUs (AMD EPYC).", "Together these used 41 vCPU-minutes."]}}